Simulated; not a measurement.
{"formula": "OsSbS", "space_group": "P2_1/c", "property": "quasiparticle band gap", "method": {"name": "G₀W₀ from r²SCAN, without phonons or spin–orbit coupling, but for the values that name the coupling", "program": "dft", "known_error": "In our tests on nine compounds of Fe, Co, Ni, Ru or Pt without moments, whose gaps are under 3 eV, G₀W₀ from r²SCAN missed the measured gap by 0.25 eV on average, and was usually too wide."}, "notes": ["For the gap with spin–orbit coupling, each band edge is moved as the coupling moves it in r²SCAN.", "The DFT code gives the quasiparticle levels, and our own scripts extrapolate them in plane waves and k-points and interpolate them onto a denser mesh of k-points.", "Coordinates of k are in the reciprocal axes of the conventional cell."], "caution": "Some of these results are doubtful; see the notes after them.", "structure": {"cell": {"a": 6.243, "b": 6.164, "c": 6.252, "beta": 111.48}, "sites": [["Os", "4e", 0.2044, 0.0132, 0.1978], ["Sb", "4e", 0.3509, 0.6296, 0.1277], ["S", "4e", 0.1466, 0.1323, 0.8197]], "relaxed_in": "r²SCAN", "starting_structure": "a calculated one from the Materials Project"}, "values": {"band_gap_eV": 1.6, "gap_type": "indirect", "valence_top_at": "zone-boundary point k = (0.5, 0, 0)", "conduction_bottom_at": "near k = (0.37, 0.37, 0.04)", "least_direct_gap_eV": 1.67, "least_direct_gap_at": "near k = (0.23, 0.31, 0.1)", "numerical_error_eV": 0.06, "quasiparticle_weight_at_valence_top": 0.77, "quasiparticle_weight_at_conduction_bottom": 0.77, "gap_between_the_same_states_in_r²SCAN_eV": 1.36, "gap_between_the_same_states_with_bare_exchange_eV": 6.7, "band_gap_with_spin_orbit_eV": 1.5, "valence_top_with_spin_orbit_at": "zone-boundary point k = (0, 0.5, 0.5)", "least_direct_gap_with_spin_orbit_eV": 1.59}, "measured": ["Measured: band gap 1.2 eV (powder, 300 K, handbook value).", "Measured: band gap 1.2 eV (thermal gap, from data above 700 K, resistivity vs temperature)."], "ground_state": {"method": "r²SCAN", "program": "dft", "energy_above_hull_meV_per_atom": 0, "band_gap_eV": 1.34, "band_gap_with_spin_orbit_eV": 1.27, "magnetic_order": "none"}, "notes_on_the_results": {"notes": ["In r²SCAN the conduction-band bottom is at Γ, where G₀W₀'s band is too near its own bottom to tell which is lower.", "On 64 k-points, with the screening and the empty bands cut off at 100 eV, G₀W₀'s gap is an unconverged 1.60 eV. Extrapolating the mesh, from 32 and 64 points, changes that by 0.00 eV. Extrapolating the basis, by runs with harder PAW files and cutoffs of up to 260 eV on a coarser mesh, and by a remainder that is fitted to higher cutoffs in small cells, changes it by 0.00 eV. An edge lies between the mesh's points, where the correction is interpolated. The numerical error is about ±0.06 eV, mostly from the basis."]}, "run_times": {"this_property": ["G₀W₀@r²SCAN quasiparticle energies with their ground state, 2 runs (12 atoms): 37 s (32 k-points, 582 bands, 100 eV screening cutoff) and 92 s (4 k-points, 2,218 bands, 260 eV screening cutoff) on 16 vCPUs (Intel Xeon).", "G₀W₀@r²SCAN quasiparticle energies with their ground state (12 atoms, 64 k-points, 582 bands, 100 eV screening cutoff): 28 s on 60 vCPUs (Intel Xeon).", "G₀W₀@r²SCAN quasiparticle energies with their ground state, 3 runs (12 atoms, 4 k-points): from 27 s (582 bands, 100 eV screening cutoff) to 40 s (633 bands, 105 eV screening cutoff) on 4 vCPUs (Intel Xeon), summing to 1.8 min.", "r²SCAN single point with band energies, 2 runs (12 atoms, 40 k-points): 9 s (bands at 1 k-point) and 21 s (bands at 22 k-points) on 4 vCPUs (Intel Xeon).", "r²SCAN+SOC single point with band energies (12 atoms, 40 k-points, with a search for the band edges over many further k-points): 9 s on 16 vCPUs (AMD EPYC).", "Together these used 74 vCPU-minutes."]}}